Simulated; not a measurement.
{"series": "Grain boundaries in Nb (bcc): symmetric tilt about [11-2]", "what_changes": "the tilt angle, which is 0° on (1-10)", "about": "These values are gathered from the members' own records, and the series may have further members that aren't given here. A pair of members is compared in the methods that have both. The methods disagree on it if two put it in opposite orders, each by more than any stated margin, and it's otherwise too close to tell if one is within that margin. Signs are counted likewise. A percentage is null where the mean size is within the margin. Agreement between methods doesn't show that they're right.", "quantities": [{"quantity": "the boundary's energy, in J/m²", "methods_and_checks": ["DFT at 0 K in the DFT code, on the lowest form that a search with potentials found, but for any that was set aside. r²SCAN relaxed it, and PBEsol and RPBE are single points, scaled to their own bulk volumes. The parted faces keep the boundary's repeat, with no larger reconstruction, and may keep part of the boundary. This sort missed its lab check, of clean boundaries in metals. The median of three of our higher-energy boundaries stood for a polycrystal. The energies were measured hot, and ours are at 0 K. Works of separation are unchecked."], "members": [{"member": "38.6°, Σ55 (9-52)[11-2] symmetric tilt boundary", "r²SCAN": 1.246, "PBEsol": 1.348, "RPBE": 1.204}, {"member": "44.4°, Σ21 (4-21)[11-2] symmetric tilt boundary", "r²SCAN": 1.206, "PBEsol": 1.289, "RPBE": 1.157}, {"member": "52.2°, Σ31 (7-32)[11-2] symmetric tilt boundary", "r²SCAN": 1.042, "PBEsol": 1.125, "RPBE": 1.011}, {"member": "63.0°, Σ11 (113)[1-10] symmetric tilt boundary", "r²SCAN": 1.134, "PBEsol": 1.176, "RPBE": 1.078}, {"member": "78.5°, Σ15 (5-12)[11-2] symmetric tilt boundary", "r²SCAN": 1.251, "PBEsol": 1.32, "RPBE": 1.192}, {"member": "88.8°, Σ49 (9-14)[11-2] symmetric tilt boundary", "note": "Few or none of the search's random starts led straight to this form, so a lower one may well exist. The grains are distorted even in their middles (an atom's neighbours lie up to 0.15 Å from their places), so the two boundaries interact. ", "r²SCAN": 1.337, "PBEsol": 1.427, "RPBE": 1.28}, {"member": "101.5°, Σ5 (210)[001] symmetric tilt boundary", "r²SCAN": 1.2, "PBEsol": 1.29, "RPBE": 1.16}, {"member": "117.0°, Σ33 (714)[11-2] symmetric tilt boundary", "r²SCAN": 1.267, "PBEsol": 1.352, "RPBE": 1.219}, {"member": "135.6°, Σ7 (321)[-111] symmetric tilt boundary", "note": "With all its atoms free, the cleaved cell's thin grains or its second boundary changed, and r²SCAN's work of separation was 3.87 J/m². So the half of it around that boundary was held, which can leave the work a few per cent high.", "r²SCAN": 1.003, "PBEsol": 1.081, "RPBE": 0.975}, {"member": "149.6°, Σ29 (423)[11-2] symmetric tilt boundary", "r²SCAN": 1.09, "PBEsol": 1.164, "RPBE": 1.052}, {"member": "156.9°, Σ25 (534)[11-2] symmetric tilt boundary", "note": "The grains are distorted even in their middles (an atom's neighbours lie up to 0.16 Å from their places), so the two boundaries interact. ", "r²SCAN": 1.029, "PBEsol": 1.129, "RPBE": 1.012}, {"member": "164.5°, Σ55 (756)[11-2] symmetric tilt boundary", "note": "With all its atoms free, the cleaved cell's thin grains or its second boundary changed, and r²SCAN's work of separation was 3.81 J/m². So the half of it around that boundary was held, which can leave the work a few per cent high.", "r²SCAN": 1.237, "PBEsol": 1.321, "RPBE": 1.182}, {"member": "180.0°, Σ3 (111)[1-10] symmetric tilt boundary", "r²SCAN": 1.384, "PBEsol": 1.437, "RPBE": 1.299}], "agreement": {"margin": 0.02, "all methods": {"on_each_member's_sign": {"agree": 13, "disagree": 0}, "on_each_pair's_order": {"agree": 69, "disagree": 0, "too_close_to_tell": 9}}, "PBEsol against r²SCAN": {"on_each_member's_sign": {"agree": 13, "disagree": 0}, "on_each_pair's_order": {"agree": 69, "disagree": 0, "too_close_to_tell": 9}, "mean_difference": 0.0795, "mean_absolute_difference_as_percent_of_the_mean_size": 6.7, "mean_absolute_difference_in_changes_between_members_as_percent_of_their_mean_size": 13.6}, "RPBE against r²SCAN": {"on_each_member's_sign": {"agree": 13, "disagree": 0}, "on_each_pair's_order": {"agree": 70, "disagree": 0, "too_close_to_tell": 8}, "mean_difference": -0.0465, "mean_absolute_difference_as_percent_of_the_mean_size": 3.9, "mean_absolute_difference_in_changes_between_members_as_percent_of_their_mean_size": 13.9}}}, {"quantity": "the work of separation, in J/m²", "methods_and_checks": ["DFT at 0 K in the DFT code, on the lowest form that a search with potentials found, but for any that was set aside. r²SCAN relaxed it, and PBEsol and RPBE are single points, scaled to their own bulk volumes. The parted faces keep the boundary's repeat, with no larger reconstruction, and may keep part of the boundary. This sort missed its lab check, of clean boundaries in metals. The median of three of our higher-energy boundaries stood for a polycrystal. The energies were measured hot, and ours are at 0 K. Works of separation are unchecked."], "members": [{"member": "38.6°, Σ55 (9-52)[11-2] symmetric tilt boundary", "r²SCAN": 3.63, "PBEsol": 3.8, "RPBE": 3.08}, {"member": "44.4°, Σ21 (4-21)[11-2] symmetric tilt boundary", "r²SCAN": 3.73, "PBEsol": 3.92, "RPBE": 3.18}, {"member": "52.2°, Σ31 (7-32)[11-2] symmetric tilt boundary", "r²SCAN": 4.0, "PBEsol": 4.19, "RPBE": 3.41}, {"member": "63.0°, Σ11 (113)[1-10] symmetric tilt boundary", "r²SCAN": 3.99, "PBEsol": 4.22, "RPBE": 3.41}, {"member": "78.5°, Σ15 (5-12)[11-2] symmetric tilt boundary", "r²SCAN": 3.77, "PBEsol": 3.98, "RPBE": 3.21}, {"member": "88.8°, Σ49 (9-14)[11-2] symmetric tilt boundary", "note": "Few or none of the search's random starts led straight to this form, so a lower one may well exist. The grains are distorted even in their middles (an atom's neighbours lie up to 0.15 Å from their places), so the two boundaries interact. ", "r²SCAN": 3.56, "PBEsol": 3.76, "RPBE": 3.02}, {"member": "101.5°, Σ5 (210)[001] symmetric tilt boundary", "r²SCAN": 3.57, "PBEsol": 3.78, "RPBE": 3.04}, {"member": "117.0°, Σ33 (714)[11-2] symmetric tilt boundary", "r²SCAN": 3.57, "PBEsol": 3.77, "RPBE": 3.04}, {"member": "135.6°, Σ7 (321)[-111] symmetric tilt boundary", "note": "With all its atoms free, the cleaved cell's thin grains or its second boundary changed, and r²SCAN's work of separation was 3.87 J/m². So the half of it around that boundary was held, which can leave the work a few per cent high.", "r²SCAN": 3.88, "PBEsol": 4.03, "RPBE": 3.32}, {"member": "149.6°, Σ29 (423)[11-2] symmetric tilt boundary", "r²SCAN": 3.92, "PBEsol": 4.09, "RPBE": 3.34}, {"member": "156.9°, Σ25 (534)[11-2] symmetric tilt boundary", "note": "The grains are distorted even in their middles (an atom's neighbours lie up to 0.16 Å from their places), so the two boundaries interact. ", "r²SCAN": 4.02, "PBEsol": 4.18, "RPBE": 3.43}, {"member": "164.5°, Σ55 (756)[11-2] symmetric tilt boundary", "note": "With all its atoms free, the cleaved cell's thin grains or its second boundary changed, and r²SCAN's work of separation was 3.81 J/m². So the half of it around that boundary was held, which can leave the work a few per cent high.", "r²SCAN": 3.82, "PBEsol": 4.0, "RPBE": 3.26}, {"member": "180.0°, Σ3 (111)[1-10] symmetric tilt boundary", "r²SCAN": 3.64, "PBEsol": 3.83, "RPBE": 3.11}], "agreement": {"margin": 0.04, "all methods": {"on_each_member's_sign": {"agree": 13, "disagree": 0}, "on_each_pair's_order": {"agree": 64, "disagree": 0, "too_close_to_tell": 14}}, "PBEsol against r²SCAN": {"on_each_member's_sign": {"agree": 13, "disagree": 0}, "on_each_pair's_order": {"agree": 64, "disagree": 0, "too_close_to_tell": 14}, "mean_difference": 0.188, "mean_absolute_difference_as_percent_of_the_mean_size": 5.0, "mean_absolute_difference_in_changes_between_members_as_percent_of_their_mean_size": 12.7}, "RPBE against r²SCAN": {"on_each_member's_sign": {"agree": 13, "disagree": 0}, "on_each_pair's_order": {"agree": 67, "disagree": 0, "too_close_to_tell": 11}, "mean_difference": -0.558, "mean_absolute_difference_as_percent_of_the_mean_size": 14.8, "mean_absolute_difference_in_changes_between_members_as_percent_of_their_mean_size": 12.6}}}, {"quantity": "the excess volume, in Å³/Å²", "methods_and_checks": ["DFT at 0 K in the DFT code, on the lowest form that a search with potentials found, but for any that was set aside. r²SCAN relaxed it, and PBEsol and RPBE are single points, scaled to their own bulk volumes. The parted faces keep the boundary's repeat, with no larger reconstruction, and may keep part of the boundary. This sort missed its lab check, of clean boundaries in metals. The median of three of our higher-energy boundaries stood for a polycrystal. The energies were measured hot, and ours are at 0 K. Works of separation are unchecked."], "members": [{"member": "38.6°, Σ55 (9-52)[11-2] symmetric tilt boundary", "r²SCAN": 0.16}, {"member": "44.4°, Σ21 (4-21)[11-2] symmetric tilt boundary", "r²SCAN": 0.17}, {"member": "52.2°, Σ31 (7-32)[11-2] symmetric tilt boundary", "r²SCAN": 0.17}, {"member": "63.0°, Σ11 (113)[1-10] symmetric tilt boundary", "r²SCAN": 0.16}, {"member": "78.5°, Σ15 (5-12)[11-2] symmetric tilt boundary", "r²SCAN": 0.19}, {"member": "88.8°, Σ49 (9-14)[11-2] symmetric tilt boundary", "note": "Few or none of the search's random starts led straight to this form, so a lower one may well exist. The grains are distorted even in their middles (an atom's neighbours lie up to 0.15 Å from their places), so the two boundaries interact. ", "r²SCAN": 0.21}, {"member": "101.5°, Σ5 (210)[001] symmetric tilt boundary", "r²SCAN": 0.16}, {"member": "117.0°, Σ33 (714)[11-2] symmetric tilt boundary", "r²SCAN": 0.19}, {"member": "135.6°, Σ7 (321)[-111] symmetric tilt boundary", "note": "With all its atoms free, the cleaved cell's thin grains or its second boundary changed, and r²SCAN's work of separation was 3.87 J/m². So the half of it around that boundary was held, which can leave the work a few per cent high.", "r²SCAN": 0.1}, {"member": "149.6°, Σ29 (423)[11-2] symmetric tilt boundary", "r²SCAN": 0.1}, {"member": "156.9°, Σ25 (534)[11-2] symmetric tilt boundary", "note": "The grains are distorted even in their middles (an atom's neighbours lie up to 0.16 Å from their places), so the two boundaries interact. ", "r²SCAN": 0.11}, {"member": "164.5°, Σ55 (756)[11-2] symmetric tilt boundary", "note": "With all its atoms free, the cleaved cell's thin grains or its second boundary changed, and r²SCAN's work of separation was 3.81 J/m². So the half of it around that boundary was held, which can leave the work a few per cent high.", "r²SCAN": 0.11}, {"member": "180.0°, Σ3 (111)[1-10] symmetric tilt boundary", "r²SCAN": 0.11}]}]}